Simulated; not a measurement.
{"formula": "NaPbGaF6", "space_group": "P312", "property": "spin–orbit splittings at the band edges", "method": {"name": "r²SCAN with spin–orbit coupling", "program": "dft", "known_error": "In our tests on 11 semiconductors with no atom heavier than tellurium, r²SCAN's split-off energies were typically 5% under the measured ones (in Carrier and Wei, arXiv:cond-mat/0403409), while its gaps are usually too narrow, and its spin splittings have had only one test against measurement (Sakano et al., arXiv:1205.3005)."}, "notes": ["The bands, and so the gap, were made self-consistent with spin–orbit coupling, with no atom moved.", "Coordinates of k are in the reciprocal axes of the conventional cell.", "The remaining notes are on the crystal's structure and ground state.", "Without spin–orbit coupling, the gap in r²SCAN of a halide of Tl or Pb is typically about 10% too narrow.", "With spin–orbit coupling a gap in r²SCAN is usually too narrow, so it needn't be nearer the real one than the gap without."], "structure": {"cell": {"a": 5.51, "c": 5.064}, "sites": [["Na", "1a", 0, 0, 0], ["Pb", "1d", "1/3", "2/3", 0.5], ["Ga", "1e", "2/3", "1/3", 0], ["F", "6l", 0.3801, 0.0521, 0.7871]], "relaxed_in": "r²SCAN", "starting_structure": "a calculated one from the Alexandria database"}, "values": {"r²SCAN_gap_without_the_coupling_eV": 5.32, "r²SCAN_gap_with_the_coupling_eV": 4.83, "valence_top_at": "near k = (0.33, 0.33, 0.21)", "conduction_bottom_at": "near k = (0.33, 0.33, 0.15)", "valence_spin_splitting_meV": 1, "conduction_spin_splitting_meV": 440}, "ground_state": {"method": "r²SCAN", "program": "dft", "energy_above_hull_meV_per_atom": 16, "magnetic_order": "none"}, "notes_on_the_results": {"notes": ["Without the coupling, neither edge is a threefold level that lies clear of the other bands, so no split-off energy is given.", "Spins at the valence edge: the band's two branches lie 1.3 meV apart. The edge is a valley away from the k-points at which time reversal makes them meet, so it has no linear coefficient.", "Spins at the conduction edge: the band's two branches lie 438 meV apart, with their spins along [0 0 1]. The edge is a valley away from the k-points at which time reversal makes them meet, so it has no linear coefficient. Of such points the band comes nearest to the edge at A, 19 meV higher, near which its branches part by 2αk, with α of 0.24 eV Å across [0 0 1] and 0.08 along it."]}, "run_times": {"this_property": ["r²SCAN+SOC single point with band energies (9 atoms, 80 k-points, with a search for the band edges over many further k-points): 10 s on 16 vCPUs (Intel Xeon)."]}}